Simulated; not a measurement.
{"subject": "Diffusion of one Ag adatom on Cu(110) under 3% of biaxial compression", "series": ["Adatoms on Cu(110) under 3% of biaxial compression, in which the adatom changes", "Ag adatoms on Cu(110), under strain, in which the biaxial strain changes"], "substrate": "The cell has Cu₈₄ and one adatom, in 9.77 × 10.36 Å at 90°, and is 23.1 Å high. It was cut from the fcc crystal (a = 3.561 Å in r²SCAN+rVV10), with close-packed rows along x, and its lowest 36 atoms are held. The clean slab was relaxed in each semilocal method, also from one random shake, which found nothing lower by over 0.02 eV. No other reconstruction was tried, whatever the real face does.", "method": {"r²SCAN+rVV10": "Plane-wave PAW in the DFT code, with a cutoff of 450 eV (the middle of a smooth one), 3 × 3 k-points centred on Γ, Gaussian smearing of 0.15 eV extrapolated to zero, and a dipole correction. Sites and saddles were run without spin, unless a test of each found a lower magnetic state. Each site and saddle is converged to 0.03 eV/Å on DFT's own forces, and each saddle's DFT curvature along its path is negative or nearly zero, unless a doubt says otherwise. Forces had an SCF tolerance of 1e-6 eV an atom, which is looser than the default. Each energy had the default, and the program's search for lower electronic states.", "PBEsol": "Converged in the same way at its own lattice constant (+0.1%), with a cutoff of 420 eV. Its points began at r²SCAN+rVV10's, and it had no search of its own for other sites or paths.", "RPBE": "Converged in the same way at its own lattice constant (+3.2%), with a cutoff of 420 eV. Its points began at r²SCAN+rVV10's, and it had no search of its own for other sites or paths.", "search": "The learned potential PET-MAD-S v1.6.0, corrected to this case's 19 r²SCAN+rVV10 points, proposed the structures. From 6 unlike places it found 1 site and traced 2 paths between sites, and 2 exchanges with one surface atom, of which DFT followed the lowest if it came within about 0.6 eV of the hops. Every energy here is DFT's, but which sites a saddle joins, and the stability of each point in other directions, rest on that corrected potential.", "left_out": "The energies have no zero-point or thermal part, and no spin–orbit coupling. The cell is neutral, and the surface has no defects but those named."}, "known_errors": ["No measurement on a strained, capped, alloyed or partly covered metal was compared. Against 87 measured barriers on flat faces, mostly of metals, r²SCAN+rVV10's median error is 26% (0.08 eV), more often too high than too low, which misses our mark of 20%. Between cases that share an adatom or a substrate and differ by over 0.1 eV, it has the right order in 169 of 186 pairs, with a mean error of 47% of the mean difference. The measurements have errors too, and those of different laboratories sometimes differ severalfold. On the 67 that all three have, the median errors are 25% in r²SCAN+rVV10, 26% in PBEsol and 19% in RPBE.", "Against 26 measured adsorption energies of metal atoms, nearly all on metals, r²SCAN+rVV10's median error is 26% (0.53 eV; always guessing the measured median gives 15%), and it binds too strongly in 21. That misses our mark of 10%.", "A harder search from other starts, begun on another potential, was made for 24 random cases of this sort. It changed none of 31 barriers by over 0.03 eV, and 2 more had a value in only one of the searches. Rearranged structures are only met by chance, and it met one over 0.1 eV below the usual search's lowest in 1 of those cases. In one its lowest site was 1.6 eV (20%) higher.", "In 15 random cases on flat metals, two more layers with a finer k-mesh and more vacuum changed barriers by a mean of 0.01 eV (2% of their mean size) and at most 0.03 eV, and adsorption energies by a mean of 0.04 eV (1% or less of their mean size) and at most 0.14 eV. In 1 case the larger cell gave no barrier. In one more the two cells' lowest sites were unlike structures, 2.8 eV apart.", "In 11 random cases on flat metals, a wider cell changed barriers by a mean of 0.01 eV (3% of their mean size) and at most 0.07 eV, and adsorption energies by a mean of 0.04 eV (1% of their mean size) and at most 0.11 eV. In one more the two cells' lowest sites were unlike structures, 1.1 eV apart."], "meanings": "An adsorption energy is from the clean slab and the free atom, and is negative where the atom binds. A barrier for hopping is the highest saddle on the lowest route that was found from the adatom's lowest site to a copy of it, less that site's energy. A structure counts as rearranged, and not as a site, if an atom of the slab has left its place, or if the adatom lies over 2 Å below where it would touch the slab from above (by covalent radii). In an exchange the adatom takes a surface atom's place, and that atom becomes the adatom. Its barrier also counts from the lowest site.", "energies_eV": {"barrier for hopping, in the easiest direction": {"r²SCAN+rVV10": 0.28, "PBEsol": 0.295, "RPBE": 0.232}, "barrier for hopping, in any other direction": {"r²SCAN+rVV10": 0.911, "PBEsol": 0.94, "RPBE": 0.649}, "barrier for exchange with a surface atom": {"r²SCAN+rVV10": 0.317, "PBEsol": 0.317, "RPBE": 0.293}, "adsorption energy": {"r²SCAN+rVV10": -3.036, "PBEsol": -2.982, "RPBE": -2.055}}, "agreement_between_methods": ["The barrier for hopping spans 0.063 eV among these 3 methods, or 23% of their mean size.", "The adsorption energy spans 0.981 eV among these 3 methods, or 36% of their mean size.", "Of the easiest hop and exchange, the easiest hop is lower in r²SCAN+rVV10, PBEsol and RPBE.", "They agree on the sign of each energy that more than one of them gives."], "rates_per_second": {"about": "At 25, 100, 250 and 400 °C, for crossing one copy of that saddle from the site that its barrier counts from, by transition-state theory with no tunnelling or recrossing. Every method takes r²SCAN+rVV10's prefactors, which treat the adatom alone, on a held slab, as a quantum harmonic oscillator. The prefactors haven't been checked against measurements, and an error of 0.1 eV in a barrier changes a rate 49-fold at 25 °C and 5.6-fold at 400 °C.", "hopping, in the easiest direction": {"prefactor": "1.7e12, 1.7e12, 1.7e12, 1.7e12 (from vibrations of 2.0, 3.3 and 3.7 THz at the site, and 3.6 and 3.8 THz across the saddle)", "r²SCAN+rVV10": "3.2e7, 2.9e8, 3.5e9, 1.4e10", "PBEsol": "1.8e7, 1.8e8, 2.5e9, 1.1e10", "RPBE": "2.1e8, 1.3e9, 1.0e10, 3.2e10", "fastest_over_slowest": "12, 7.1, 4, 3"}, "hopping, in any other direction": {"prefactor": "3.0e12, 2.9e12, 2.9e12, 2.9e12 (from vibrations of 2.0, 3.3 and 3.7 THz at the site, and 2.0 and 4.0 THz across the saddle)", "r²SCAN+rVV10": "1.2e-3, 1.5e0, 4.9e3, 4.4e5", "PBEsol": "3.8e-4, 5.9e-1, 2.6e3, 2.7e5", "RPBE": "3.2e1, 5.1e3, 1.6e6, 4.1e7", "fastest_over_slowest": "8.3e4, 8.5e3, 6.4e2, 1.5e2"}, "exchange with a surface atom": {"prefactor": "1.7e12, 1.7e12, 1.7e12, 1.7e12 (assumed to be that for hopping in the easiest direction, so these rates may be tenfold off or more)", "r²SCAN+rVV10": "7.6e6, 9.1e7, 1.5e9, 7.3e9", "PBEsol": "7.6e6, 9.1e7, 1.5e9, 7.3e9", "RPBE": "1.9e7, 1.9e8, 2.6e9, 1.1e10", "fastest_over_slowest": "2.5, 2.1, 1.7, 1.5"}}, "routes_in_r²SCAN+rVV10": {"barrier for hopping, in the easiest direction": "The route runs along the close-packed rows. On the corrected potential the route has 1 move, of 2.4 Å, and advances by (2.4, 0.0) Å.", "barrier for hopping, in any other direction": "The route runs across the close-packed rows. On the corrected potential the route has 1 move, of 3.5 Å, and advances by (0.0, -3.5) Å.", "barrier for exchange with a surface atom": "On the corrected potential the Cu atom that is pushed out ends 4.4 Å from where the adatom was, across the close-packed rows."}, "sites_and_saddles_in_r²SCAN+rVV10": {"lowest site": {"place": "a hollow of the trough", "nearest_neighbours_A": "4 Cu at 2.60, 1 Cu at 2.62", "height_over_the_clean_slab's_outermost_atom_A": 1.46, "most_displaced_atom_of_the_slab": "Cu, by 0.09 Å", "adatom's_Bader_charge_e": -0.07, "adatom's_Hirshfeld_moment_muB": 0.0, "change_in_the_work_function_eV": -0.09, "atoms_around_the_adatom_A": "Ag 0.00 0.00 0.00; Cu 1.23 -1.80 -1.41; Cu -1.23 -1.80 -1.42; Cu 1.23 1.80 -1.42; Cu -1.23 1.80 -1.42; Cu 0.00 0.00 -2.62; Cu 2.44 0.00 -2.61; Cu -2.44 0.00 -2.62"}, "saddle of the hop in the easiest direction": {"energy_over_the_lowest_site_eV": 0.28, "place": "a long bridge, in the trough", "nearest_neighbours_A": "2 Cu at 2.45, 2 Cu at 2.80", "height_over_the_clean_slab's_outermost_atom_A": 1.46, "most_displaced_atom_of_the_slab": "Cu, by 0.24 Å", "adatom's_Bader_charge_e": -0.03, "adatom's_Hirshfeld_moment_muB": 0.0, "change_in_the_work_function_eV": -0.12, "adatom's_rough_share_of_the_motion_along_the_path": 0.96, "atoms_around_the_adatom_A": "Ag 0.00 0.00 0.00; Cu 0.00 -1.97 -1.47; Cu 0.00 1.97 -1.47; Cu -1.20 0.00 -2.53; Cu 1.20 0.00 -2.53; Cu -2.42 -1.78 -1.40; Cu -2.42 1.78 -1.40; Cu 2.42 -1.78 -1.40; Cu 2.42 1.78 -1.40"}, "saddle of the hop in another direction": {"energy_over_the_lowest_site_eV": 0.911, "place": "a short bridge, on a row", "nearest_neighbours_A": "2 Cu at 2.49", "height_over_the_clean_slab's_outermost_atom_A": 2.2, "most_displaced_atom_of_the_slab": "Cu, by 0.04 Å", "adatom's_Bader_charge_e": -0.07, "adatom's_Hirshfeld_moment_muB": 0.0, "change_in_the_work_function_eV": -0.16, "adatom's_rough_share_of_the_motion_along_the_path": 0.98, "atoms_around_the_adatom_A": "Ag 0.00 0.00 0.00; Cu 1.23 0.00 -2.16; Cu -1.23 0.00 -2.16; Cu 0.00 1.72 -3.39; Cu 0.00 -1.72 -3.39; Cu 1.22 -3.44 -2.18; Cu 1.22 3.44 -2.18; Cu -1.22 -3.44 -2.18; Cu -1.22 3.44 -2.18; Cu 3.66 0.00 -2.18; Cu -3.67 0.00 -2.18"}, "saddle of the exchange": {"energy_over_the_lowest_site_eV": 0.317, "nearest_neighbours_A": "2 Cu at 2.56, 1 Cu at 2.58, 1 Cu at 2.61, 1 Cu at 2.63, 1 Cu at 2.80", "height_over_the_clean_slab's_outermost_atom_A": 0.74, "most_displaced_atom_of_the_slab": "Cu, by 2.19 Å, with its neighbours 1 Cu at 2.34, 1 Cu at 2.38, 1 Cu at 2.44, 1 Cu at 2.51, 1 Ag at 2.56 Å", "adatom's_Bader_charge_e": -0.1, "adatom's_Hirshfeld_moment_muB": 0.0, "change_in_the_work_function_eV": 0.04, "adatom's_rough_share_of_the_motion_along_the_path": 0.43, "atoms_around_the_adatom_A": "Ag 0.00 0.00 0.00; Cu -0.99 -2.34 0.33; Cu 1.21 1.03 -2.02; Cu -1.25 1.03 -2.01; Cu 2.43 -0.64 -0.70; Cu -2.45 -0.68 -0.70; Cu -0.02 2.71 -0.72; Cu 1.15 -2.37 -1.82; Cu -0.03 -0.71 -3.28; Cu -1.25 -2.41 -1.99; Cu 2.42 2.71 -0.73; Cu -2.46 2.71 -0.73; Cu 2.41 -0.73 -3.25; Cu -2.47 -0.70 -3.28"}, "end of the exchange": {"nearest_neighbours_A": "1 Cu at 2.53, 1 Cu at 2.55, 1 Cu at 2.57, 1 Cu at 2.59, 1 Cu at 2.62, 1 Cu at 2.71, 1 Cu at 2.75, 1 Cu at 2.93", "height_over_the_clean_slab's_outermost_atom_A": 0.42, "most_displaced_atom_of_the_slab": "Cu, by 2.61 Å, with its neighbours 1 Cu at 2.35, 1 Cu at 2.39, 1 Cu at 2.42, 1 Cu at 2.48, 1 Ag at 2.57 Å", "place": "in the place of the atom that it pushed out", "adatom's_Bader_charge_e": -0.08, "adatom's_Hirshfeld_moment_muB": 0.0, "change_in_the_work_function_eV": 0.0, "atoms_around_the_adatom_A": "Ag 0.00 0.00 0.00; Cu 2.49 -0.11 -0.42; Cu -2.52 -0.06 -0.37; Cu -1.50 -1.94 0.77; Cu 1.21 1.59 -1.66; Cu -1.25 1.59 -1.66; Cu 1.19 -1.85 -1.58; Cu -1.25 -1.85 -1.60; Cu -0.03 -0.15 -2.93; Cu -0.03 3.28 -0.42; Cu -0.06 -3.61 -0.36; Cu 2.42 -0.16 -2.94; Cu -2.47 -0.15 -2.94; Cu 2.41 3.30 -0.42; Cu -2.47 3.31 -0.43"}}, "clean_surface": {"work_function_eV": {"r²SCAN+rVV10": 4.35, "PBEsol": 4.4, "RPBE": 4.12}, "top_layer's_d_band_centre_from_the_Fermi_level_eV": {"r²SCAN+rVV10": {"Cu": -2.53}}}, "free_atom": {"moment_muB": {"r²SCAN+rVV10": 1.0, "PBEsol": 1.0, "RPBE": 1.0}}, "run_times": ["r²SCAN+rVV10 relaxation of a bulk metal in the DFT code (1 atoms): 8 s on 8 vCPUs (AMD EPYC).", "r²SCAN+rVV10 relaxation of a clean slab (84 atoms): 511 s on 16 vCPUs (AMD EPYC).", "search for sites and paths on the learned potential PET-MAD-S v1.6.0 (85 atoms): 178 s on 8 vCPUs (AMD EPYC).", "r²SCAN+rVV10 single points that steer the search in the DFT code, 3 runs (85 atoms): 11 to 26 s each on one H100.", "search for sites and paths on the learned potential PET-MAD-S v1.6.0, corrected to the DFT points so far, 2 runs (85 atoms): 369 to 409 s each on 8 vCPUs (AMD EPYC).", "r²SCAN+rVV10 points that settle a minimum, and its search for lower states, in the DFT code, 2 runs (85 atoms): 36 to 40 s each on one H100.", "r²SCAN+rVV10 points that settle a saddle, and its search for lower states, in the DFT code, 4 runs (85 atoms): 44 to 46 s each on one H100.", "r²SCAN+rVV10 single point of a clean slab, with the search for lower states, in the DFT code (84 atoms): 800 s on 16 vCPUs (AMD EPYC).", "r²SCAN+rVV10 states of a free atom in the DFT code (1 atoms): 28 s on 8 vCPUs (AMD EPYC).", "r²SCAN+rVV10 single points for the adatom's vibrations in the DFT code, 3 runs (85 atoms): 21 to 22 s each on one H100.", "PBEsol relaxation of a bulk metal in the DFT code (1 atoms): 7 s on 8 vCPUs (AMD EPYC).", "PBEsol relaxation of a clean slab, 2 runs (84 atoms): 38 to 407 s each on 16 vCPUs (Intel Xeon).", "PBEsol single point of a clean slab, with the search for lower states, in the DFT code (84 atoms): 238 s on 16 vCPUs (AMD EPYC).", "PBEsol states of a free atom in the DFT code (1 atoms): 9 s on 8 vCPUs (AMD EPYC).", "PBEsol points that settle a minimum, and its search for lower states, in the DFT code (85 atoms): 35 s on one H100.", "PBEsol points that settle a saddle, and its search for lower states, in the DFT code, 4 runs (85 atoms): 29 to 34 s each on one H100.", "RPBE relaxation of a bulk metal in the DFT code (1 atoms): 6 s on 8 vCPUs (AMD EPYC).", "RPBE relaxation of a clean slab, 2 runs (84 atoms): 22 to 521 s each on 16 vCPUs (AMD EPYC, Intel Xeon).", "RPBE single point of a clean slab, with the search for lower states, in the DFT code (84 atoms): 299 s on 16 vCPUs (AMD EPYC).", "RPBE states of a free atom in the DFT code (1 atoms): 10 s on 8 vCPUs (AMD EPYC).", "RPBE points that settle a minimum, and its search for lower states, in the DFT code (85 atoms): 28 s on one H100.", "RPBE points that settle a saddle, and its search for lower states, in the DFT code, 4 runs (85 atoms): 32 to 35 s each on one H100."]}